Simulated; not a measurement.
{"formula": "La3Au4Si4", "space_group": "Immm", "property": "Mössbauer parameters", "of": {"nucleus": "197Au"}, "method": {"name": "r²SCAN", "program": "dft", "known_error": "Those of linear gold(I) were 11 to 38% too small, and those of square-planar gold(III) up to 1.9 mm/s off, most of all where the measured one is near zero."}, "notes": ["Spin–orbit coupling is left out, which can move the gradients at and beside Au. In our tests it moved some heavy elements' by next to nothing, and Bi's in Bi₂Se₃ by over half.", "The line was fitted to shifts from −1.47 to +2.45 mm/s, so one outside that range may be further off."], "structure": {"cell": {"a": 4.329, "b": 4.364, "c": 25.173}, "sites": [["La", "2a", 0, 0, 0], ["La", "4j", 0.5, 0, 0.1489], ["Au", "4i", 0, 0, 0.2501], ["Au", "4j", 0.5, 0, 0.4046], ["Si", "4i", 0, 0, 0.4524], ["Si", "4j", 0.5, 0, 0.3066]], "relaxed_in": "r²SCAN", "starting_structure": "a calculated one, made by putting other elements into a structure from the Materials Project or the Crystallography Open Database and relaxing it with the learned potential PET-OMat"}, "values": {"sites": {"Au1": {"isomer_shift_mm_per_s": null, "quadrupole_splitting_mm_per_s": -1.59, "Vzz_1e21_V_per_m2": -15.0, "asymmetry": 0.04, "Vzz_axis": "along c"}, "Au2": {"isomer_shift_mm_per_s": null, "quadrupole_splitting_mm_per_s": 3.63, "Vzz_1e21_V_per_m2": 34.3, "asymmetry": 0.01, "Vzz_axis": "along b"}}}, "ground_state": {"method": "r²SCAN", "program": "dft", "energy_above_hull_meV_per_atom": 0, "magnetic_order": "none"}, "notes_on_the_results": {"notes": ["The parameters are for atoms at rest. Velocities are for the γ ray of 77.3 keV. The splitting has the sign of eQVzz, for the ground level's tabulated quadrupole moment Q of +547 mb (Stone, IAEA, INDC(NDS)-0833, 2021). A site's number counts its element's sites in the structure's order.", "At Au1 the isomer shift comes out as +2.45 mm/s.", "At Au2 the isomer shift comes out as +4.57 mm/s.", "By Löwdin's projections in the DFT code, Au1's d orbitals hold 9.57 electrons, and dxy + dx²−y² − (dxz + dyz)/2 − dz² is +0.05, with z along the axis of Vzz; Au2's d orbitals hold 9.51 electrons, and dxy + dx²−y² − (dxz + dyz)/2 − dz² is −0.07, with z along the axis of Vzz. These counts move charge from anions to cations, so they compare only between sites with like neighbours, and to about 0.03 electron. A positive imbalance makes Vzz more positive, but uneven p orbitals, which aren't counted, often outweigh it.", "The isomer shift is against a source in Pt, from the density at the nucleus by a straight line that is fitted to the measured shifts of 12 sites. It misses those by nearly a fifth of their range, so the shift isn't given as a value."]}, "run_times": {"this_property": ["r²SCAN single point with electric field gradients (11 atoms, 880 k-points): 2.4 min on 4 vCPUs (Intel Xeon).", "r²SCAN single point with electric field gradients on a coarser k-mesh as a check (11 atoms, 400 k-points): 53 s on 4 vCPUs (Intel Xeon).", "r²SCAN single point (11 atoms, 400 k-points): 42 s on 4 vCPUs (AMD EPYC).", "Together these used 16 vCPU-minutes."]}}